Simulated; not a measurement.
{"formula": "Sr3CaZn2", "space_group": "P4mm", "property": "orbital make-up of the electronic states", "method": {"name": "r²SCAN, with Löwdin's projections of the states", "program": "our DFT code", "known_error": "In our tests on 61 crystals, our DFT code and VASP agreed within 0.05 eV on a centre and 1 point on a share nine times in ten, but another choice of orbitals often changes a share by 10 to 60% of itself, and typically moves a centre by 0.1 eV, or by 0.3 for an early metal's d and 0.7 for a metal's p."}, "notes": ["Our DFT code projects the states on free atoms' orbitals, made orthogonal by Löwdin's method, and our own script averages over energy, so counts and shares are approximate.", "A shell's centre is the mean energy of the middle 80% of its filled states, over all its element's atoms, and its marks are the means around their 10% and 90% points. Its count includes its share of the bonds, so a formally empty shell has one too.", "In our tests against measurement (in arXiv:1505.05245 and arXiv:2007.11150), r²SCAN put the d states of Zn and Cd 1.6 to 3.2 eV too high.", "Energies are from the Fermi level, and states are counted down to −17 eV. A shell may have gaps between its marks, so its centre is a mean and needn't be a level. Weight in a distant band can pull a mark far out, and the centre too.", "Densities of states are of both spins, and are converged to about 5%, except beside narrow peaks and in dips. Those at the Fermi level are averaged over about 0.1 eV, so beside a steep edge they take in its tail.", "The rest of the states lies in shells that aren't named, such as most elements' outer s, or in no orbital, as between the atoms. Most metals' empty p shells aren't projected on, so their neighbours' counts and shares take in part of that weight.", "The empty d shells of Sr and Ca are projected on for the shares, and not for the counts.", "The d shells of Sr and Ca are wide enough to take in part of the neighbours' states, so their weight at the Fermi level can be too high."], "values": {"filled_shells": {"Zn 3d": {"electrons_per_atom": 10.0, "centre_eV": -7.16, "lower_mark_eV": -7.2, "upper_mark_eV": -7.1}}, "states_at_the_fermi_level_per_eV_per_atom": 0.5, "mean_states_per_eV_per_atom_in_ranges_from_the_fermi_level": {"−1.5 to 0 eV": 0.65, "−0.3 to 0 eV": 0.58, "0 to 0.3 eV": 0.77, "0 to 1.5 eV": 0.9}, "shares_at_the_fermi_level_percent": {"Sr 4d": 57, "Ca 3d": 17, "the rest": 26}, "states_at_the_fermi_level_per_eV_per_atom_of_its_element": {"Sr 4d": 0.57, "Ca 3d": 0.5, "Zn 3d": 0.005}}, "structure": {"cell": {"a": 3.901, "c": 14.055}, "sites": [["Sr", "1a", 0, 0, 0], ["Sr", "1a", 0, 0, 0.2672], ["Sr", "1b", 0.5, 0.5, 0.5174], ["Ca", "1b", 0.5, 0.5, 0.7721], ["Zn", "1a", 0, 0, 0.6564], ["Zn", "1b", 0.5, 0.5, 0.1333]], "relaxed_in": "r²SCAN", "starting_structure": "a calculated one from the Open Quantum Materials Database"}, "ground_state": {"method": "r²SCAN", "program": "our DFT code", "energy_above_hull_meV_per_atom": null, "magnetic_order": "ferrimagnetic", "kind_of_order_is_decided_in_this_method": false}, "notes_on_the_results": {"notes": ["Within 1.5 eV of the Fermi level the density of states, per eV and atom and averaged over about 0.1 eV, is highest (1.35) at +1.45 eV. Within 1.5 eV of the Fermi level it is lowest (0.36) at −1.20 eV.", "The remaining notes are on the crystal's structure and ground state.", "The magnetic order is undecided, since the lowest states are too close to rank with confidence. The spin density's absolute value adds up to 0.95 μB per formula unit, and the moments within atomic spheres, without their signs, to 0.09. Before it's relaxed, this state lies 3.0 meV per atom below the one without spin, and 3.2 on a finer k-mesh. DFT often gives a metal weak moments that the real one lacks, so this one's may not be real.", "The energy above the hull has no value, since the competing phases weren't searched for spins that no one atom holds, which could lower them too."]}, "run_times": {"this_property": ["Our DFT code, r²SCAN single point with density of states, 2 runs (6 atoms, 243 k-points, 1,445-point k-mesh for the density of states, spin-polarised): 3.2 to 5.9 min each on 4 vCPUs (Intel Xeon).", "Our DFT code, r²SCAN single point with density of states, 2 runs (6 atoms, 243 k-points, 1,445-point k-mesh for the density of states, spin-polarised): 73 s to 1.7 min each on 16 vCPUs (Intel Xeon).", "Together these used 83 vCPU-minutes.", "Of these, the runs added for the analysis of the shells (methods run: r²SCAN) used 32 vCPU-minutes.", "Of these, the runs added for the analysis of the Fermi level (methods run: r²SCAN) used 50 vCPU-minutes.", "A calculation may also rest on runs that weren't added for it."]}}